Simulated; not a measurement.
{"film": "amorphous In–Ga–Zn oxide (In:Ga:Zn = 10:1:1)", "defect": "one H in an oxygen vacancy", "method": "Plane-wave PAW DFT in VASP 6.6.1, with the potentials In_d, Ga_d_GW, Zn, O and H, at 450 eV, in a periodic amorphous cell of about 72 metal atoms, made self-consistent at the one k-point (¼, ¼, ¼). Each run begins with a rough one in PBEsol, which in a charged cell gives a BRMIX warning, as it starts from neutral atoms. Every run is a single point at a structure that r²SCAN relaxed in our DFT code, in a cell that a learned potential had quenched. A defect's structure is a minimum from a search about one site. It needn't be the lowest there, nor its charge the stable one. The cell has one defect for about 100 O, and a uniform background cancels any charge. Its O are matched to the perfect film's by the least movement, which also names any vacant site, and a distance from the defect is from the nearest of that site and its H. r²SCAN and LAK are meta-GGAs, and HSE06 is a screened hybrid. A hyperfine coupling, as ESR or ENDOR sees it, is between the cell's one unpaired electron and a nucleus, with the atoms at rest, scalar relativity and no spin–orbit coupling. It has an isotropic (Fermi contact) part and a dipolar one, and its principal values include both. The core's polarisation is included for O, and left out for the metals. The nuclear g-factors are 5.586 for ¹H, −0.758 for ¹⁷O, 1.231 for ¹¹⁵In, 1.344 for ⁶⁹Ga and 0.350 for ⁶⁷Zn, from PySCF's table. An atom's spin is that within its own sphere, so the atoms' spins add up to less than one, and H's small sphere holds only about 37% of a neutral H atom's. The spread is the share of the atoms over which the spin lies, by the participation ratio of their spins' sizes. The pattern's standard deviation is that in field of all the ESR lines together, resolved splittings included, from the couplings of all the cell's In, Ga and H, taken as those isotopes, over all directions, at a g of 2 and in a much greater field. It isn't one line's width, and where one nucleus gives most of it, ESR may see separate lines. In, Ga and Zn count as bonded to O within 2.65, 2.35 and 2.5 Å, and to H within 2.45, 2.2 and 2.25, and H to O within 1.3.", "film's_making": "The film is modelled by 7 cubic, periodic and stoichiometric cells of 177 atoms, with no surface and no hydrogen of their own. A learned potential cooled each from a melt, at 30 K/ps from 1,900 to 700 K, at no pressure. Most compositions were cooled more slowly, but those like this one then tend to crystallise. 1 more of this film's cells was dropped for beginning to crystallise. r²SCAN relaxed the cells to zero pressure, though a cube keeps a shear stress of about 1 GPa, and aged them: it put a vacancy (neutral, and +2) or a proton at each O, or a hydride beside each metal atom, relaxed, undid that and relaxed again, and kept any form that was over 0.04 eV lower with no O–O or metal–metal bond. A wider search can still find lower ones. A sputtered or ALD film isn't made so, and its structure may differ.", "known_errors": "Such a form is almost never the stable one, and many sites have none. Of about 2,100, 99% lay over the mean of the two neighbouring charges in HSE06, and a neutral H atom by 1.7 to 3.2 eV. In eight small radicals in r²SCAN, each element's largest principal values were on average within 3% of those of PySCF with all electrons. In another, whose spin lies in a p orbital of O, r²SCAN's isotropic part there was 50% too large, and HSE06's 4%. At a Zn with spin in its d shell, the core's term that is left out can exceed the isotropic coupling. In six defects' cells in r²SCAN, four k-points moved the largest isotropic coupling by at most 3%, though in three the gap closed, so a larger cell, which wasn't tried, might not hold the electron so. LAK's and HSE06's values are at r²SCAN's structure, and would differ at their own. No second code has repeated a film.", "lab_check": "Against the largest principal values at ten nuclei, of interstitial Zn in ZnSe, H in CaF₂, muonium in MgO and the radicals ZnH, GaO and InO, HSE06's median miss was 5%, with eight within 30%, which passes our bars of 15% and three quarters. r²SCAN's was 5%, and LAK's 6%. But the only Ga and In among them, in GaO and InO, were 46 and 68% too small in HSE06, 30 and 44% in r²SCAN, and 10 and 12% in LAK. We found no measured coupling of a vacancy, or in a film.", "series": "Hyperfine couplings: single H atoms in oxygen vacancies in amorphous In–Ga–Zn oxide (In:Ga:Zn = 10:1:1)", "cell": {"name": "cell 7, site 128", "atoms_with_no_defect": "In60 Ga6 Zn6 O105", "side_Å": 13.43, "film's_density_g/cm³": 6.57}, "charge": "0", "hydrogen_is": "H on metal", "metals_about_the_vacant_site_in_the_perfect_film": "In2Ga", "atoms_within_4_Å_of_the_defect_or_described_below,_by_their_numbers_in_this_cell,_xyz_in_Å": "the vacant site: -1.16 -0.28 -0.11; H 176: 0.00 0.00 0.00; Ga 65: 0.30 1.18 -0.97; In 10: -3.04 0.60 0.10; In 18: -1.68 -2.47 -0.88; O 75: 1.13 0.44 -2.54; O 88: 0.67 2.77 -0.09; O 72: 0.28 -2.68 -1.34; O 167: -2.42 -2.79 1.03; O 85: -2.15 2.47 0.73; O 139: -0.96 2.02 -2.10; O 133: -0.06 1.50 2.83; O 161: 2.82 -0.71 1.68; O 142: -3.13 -1.96 -2.31; O 103: -3.95 0.67 -1.94; In 33: 1.65 0.45 3.09; O 94: -4.15 -0.02 1.78; In 46: 0.75 -1.82 -3.14; In 9: -0.34 3.28 1.72; O 129: 3.18 1.81 -0.81; Zn 71: -2.63 1.47 -3.09; In 19: 1.97 -2.62 1.86; O 165: -2.13 -0.78 3.57; Zn 68: 3.09 0.12 -2.43; O 148: 0.88 -1.68 3.52; In 20: -6.06 0.60 1.16", "about_this_form": ["A wider search in r²SCAN has since found a lower form at this site and charge.", "In r²SCAN this form's highest filled level lies over the conduction edge or within 0.3 eV of it, so in a larger cell the band may take its electrons."], "electrons": "one more than O²⁻, OH⁻, H⁻ and H₂ need", "energy_over_the_mean_of_the_two_neighbouring_charges'_forms_in_HSE06_in_dft,_which_is_positive_if_this_form_is_never_the_stable_one_eV": 1.29, "spin's_spread": {"r²SCAN": 0.035, "LAK": 0.033, "HSE06": 0.029}, "atom_with_the_most_spin_in_its_sphere": {"r²SCAN": "In 10", "LAK": "In 10", "HSE06": "In 10"}, "nuclei,_which_are_any_H_and_the_atoms_with_the_most_spin_or_contact_density": [{"nucleus": "¹H of atom 176", "neighbours_(and_how_many_O_each_metal_has)": "Ga at 1.56 Å (3 O); nearest O at 2.81 and 2.85 Å", "spin_in_s,_p_and_d": {"r²SCAN": "0.014 0.001 0.000", "LAK": "0.015 0.001 0.000", "HSE06": "0.012 0.001 0.000"}, "isotropic_coupling_MHz": {"r²SCAN": 56.6, "LAK": 59.5, "HSE06": 48.1}, "principal_values_MHz": {"r²SCAN": [53.1, 54.3, 62.2], "LAK": [55.9, 57.2, 65.3], "HSE06": [44.3, 45.6, 54.3]}}, {"nucleus": "¹¹⁵In of atom 10", "neighbours": "O at 2.10, 2.17, 2.24 and 2.35 Å; nearest metal In at 3.16 Å", "from_the_defect_Å": 2.08, "in_the_perfect_film": "O at 2.06, 2.13, 2.17, 2.24, 2.26 and 2.49 Å; nearest metal In at 3.08 Å", "moved_from_there_Å": 1.93, "spin_in_s,_p_and_d": {"r²SCAN": "0.159 0.077 0.000", "LAK": "0.171 0.084 -0.004", "HSE06": "0.185 0.076 0.003"}, "isotropic_coupling_MHz": {"r²SCAN": 5055, "LAK": 5300, "HSE06": 5310}, "principal_values_MHz": {"r²SCAN": [4973, 4975, 5217], "LAK": [5208, 5211, 5480], "HSE06": [5222, 5225, 5482]}}, {"nucleus": "¹⁷O of atom 103", "neighbours_(and_how_many_O_each_metal_has)": "Zn at 1.92 Å (4 O), Ga at 1.94 Å (4 O), In at 2.24 Å (4 O), In at 2.28 Å (5 O)", "from_the_defect_Å": 3.47, "in_the_perfect_film": "Ga at 1.87 Å (4 O), Zn at 1.89 Å (4 O), In at 2.24 Å (5 O), In at 2.55 Å (5 O)", "moved_from_there_Å": 1.16, "spin_in_s,_p_and_d": {"r²SCAN": "0.008 0.063 0.000", "LAK": "0.007 0.066 0.000", "HSE06": "0.008 0.064 0.000"}, "isotropic_coupling_MHz": {"r²SCAN": -68.8, "LAK": -69.7, "HSE06": -72.1}, "principal_values_MHz": {"r²SCAN": [-56.4, -56.6, -93.4], "LAK": [-57.6, -57.9, -93.7], "HSE06": [-58.9, -59.2, -98.2]}}, {"nucleus": "¹⁷O of atom 94", "neighbours_(and_how_many_O_each_metal_has)": "In at 2.10 Å (4 O), In at 2.11 Å (6 O), In at 2.12 Å (5 O), Zn at 2.49 Å (5 O)", "from_the_defect_Å": 3.54, "in_the_perfect_film": "In at 2.07 Å (6 O), In at 2.13 Å (5 O), In at 2.17 Å (6 O)", "moved_from_there_Å": 0.19, "spin_in_s,_p_and_d": {"r²SCAN": "0.005 0.062 0.000", "LAK": "0.005 0.065 0.000", "HSE06": "0.006 0.062 0.000"}, "isotropic_coupling_MHz": {"r²SCAN": -46.3, "LAK": -47.9, "HSE06": -48.6}, "principal_values_MHz": {"r²SCAN": [-34.1, -34.4, -70.5], "LAK": [-36.2, -36.4, -71.2], "HSE06": [-36.0, -36.4, -73.3]}}, {"nucleus": "¹¹⁵In of atom 18", "neighbours": "O at 2.03, 2.07, 2.10 and 2.15 Å; nearest metal In at 3.21 Å", "from_the_defect_Å": 2.39, "in_the_perfect_film": "O at 2.06, 2.06, 2.10, 2.17 and 2.31 Å; nearest metal In at 3.26 Å", "moved_from_there_Å": 0.29, "spin_in_s,_p_and_d": {"r²SCAN": "0.007 0.009 0.005", "LAK": "0.005 0.007 0.006", "HSE06": "0.008 0.009 0.006"}, "isotropic_coupling_MHz": {"r²SCAN": 221, "LAK": 145, "HSE06": 214}, "principal_values_MHz": {"r²SCAN": [204, 206, 252], "LAK": [127, 130, 178], "HSE06": [196, 199, 249]}}, {"nucleus": "⁶⁹Ga of atom 65", "neighbours": "O at 1.85, 1.89 and 1.92 Å; H at 1.56 Å; nearest metal In at 3.05 Å", "from_the_defect_Å": 1.56, "in_the_perfect_film": "O at 1.82, 1.84, 1.87 and 1.91 Å; nearest metal In at 3.11 Å", "moved_from_there_Å": 0.46, "spin_in_s,_p_and_d": {"r²SCAN": "0.005 0.007 0.003", "LAK": "0.006 0.007 0.003", "HSE06": "0.005 0.007 0.003"}, "isotropic_coupling_MHz": {"r²SCAN": 98, "LAK": 113, "HSE06": 96}, "principal_values_MHz": {"r²SCAN": [91, 93, 111], "LAK": [105, 107, 128], "HSE06": [90, 91, 109]}}, {"nucleus": "¹¹⁵In of atom 20", "neighbours": "O at 2.11, 2.15, 2.18, 2.19, 2.20 and 2.30 Å; nearest metal In at 3.16 Å", "from_the_defect_Å": 5.14, "in_the_perfect_film": "O at 2.07, 2.12, 2.12, 2.25, 2.27 and 2.46 Å; nearest metal In at 3.10 Å", "moved_from_there_Å": 0.21, "spin_in_s,_p_and_d": {"r²SCAN": "0.002 0.000 0.000", "LAK": "0.002 0.000 0.000", "HSE06": "0.002 0.000 0.000"}, "isotropic_coupling_MHz": {"r²SCAN": 62.5, "LAK": 44.7, "HSE06": 57.6}, "principal_values_MHz": {"r²SCAN": [61.2, 61.8, 64.5], "LAK": [43.4, 43.8, 46.9], "HSE06": [56.2, 56.8, 59.7]}}], "ESR_pattern's_standard_deviation_mT": {"whole": {"r²SCAN": 519.5, "LAK": 544.3, "HSE06": 545.5}, "without_the_nucleus_that_adds_most": {"r²SCAN": 26.3, "LAK": 17.9, "HSE06": 24.6}}, "run_times": ["r²SCAN single point with spin, and hyperfine couplings, in VASP (177 atoms): 2,166 s on 16 vCPUs (AMD EPYC).", "LAK single point with spin, and hyperfine couplings, in VASP (177 atoms): 3,829 s on 16 vCPUs (AMD EPYC).", "HSE06 single point with spin, and hyperfine couplings, in VASP (177 atoms): 4,019 s on 32 vCPUs (AMD EPYC)."]}